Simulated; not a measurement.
{"formula": "MnRhTe4", "space_group": "P2/m", "property": "relaxed structure and formation energy", "method": {"name": "r²SCAN+rVV10", "program": "dft", "known_error": "On layered crystals in our tests, it missed measured formation enthalpies by 0.08 eV per atom and volumes by 1.9% on average. Its competing phases and elements may have used any of our builds. Put on one zero, their energies agreed within 0.13 meV per atom in nine of ten, but about one magnetic run in fifty ended in another state."}, "notes": ["A learned potential took the relaxation's first steps, and DFT finished it. No distortion of lower symmetry was looked for, except any that an order of spins or orbitals brings, so the crystal may be unstable against one.", "The values with spin–orbit coupling rest on a further run, with no atom moved and the spins started along c. All the others leave it out.", "The hull is built from a list of measured and predicted phases of these elements, in the same method. Most of those were relaxed by a learned potential and then loosely by DFT, which in a few left the potential's cell as it was.", "In our tests the cohesive energies of 22 transition metals missed by 0.4 eV per atom on average, and a compound carries its elements' errors in proportion.", "The states at the Fermi level are averaged over about 0.1 eV.", "A label such as Te1 counts that element's sites, in the structure's order.", "The formation energy is relative to antiferromagnetic δ-Mn (lower in r²SCAN+rVV10 than its usual form), fcc Rh and trigonal Te.", "Our list of phases has no other structure of this formula, so none was compared.", "r²SCAN+rVV10 can give a metal moments that are too large, or that the real one lacks, and can choose the wrong order."], "structure": {"cell": {"a": 5.564, "b": 3.953, "c": 6.868, "beta": 90.03}, "sites": [["Mn", "1a", 0, 0, 0], ["Rh", "1f", 0, 0.5, 0.5], ["Te", "2m", 0.2507, 0, 0.3402], ["Te", "2n", 0.2531, 0.5, 0.8263]], "relaxed_in": "r²SCAN+rVV10", "before_relaxation": {"source": "a calculated one from the Alexandria database", "space_group": "P2/m", "cell": {"a": 5.733, "b": 3.949, "c": 6.799, "beta": 90.1}, "sites": [["Mn", "1a", 0, 0, 0], ["Rh", "1f", 0, 0.5, 0.5], ["Te", "2m", 0.2471, 0, 0.3368], ["Te", "2n", 0.25, 0.5, 0.833]]}}, "values": {"formation_energy_eV_per_atom": -0.414, "energy_above_hull_meV_per_atom": 32, "cohesive_energy_eV_per_atom": 3.63, "band_gap_eV": 0.0, "states_at_fermi_level_per_eV_per_atom": 0.35, "unenhanced_sommerfeld_coefficient_mJ_per_K2_per_mol_of_atoms": 0.83, "density_g_per_cm3": 7.35, "volume_Å3_per_atom": 25.17, "magnetic_order": "antiferromagnetic", "kind_of_order_is_decided_in_this_method": true, "net_moment_μB_per_formula_unit": 0.0, "formation_energy_with_spin_orbit_eV_per_atom": -0.413, "band_gap_with_spin_orbit_eV": 0.0, "states_at_fermi_level_with_spin_orbit_per_eV_per_atom": 0.32, "dimensions_of_bonding": 2, "is_polar": false, "nearest_neighbours_Å": {"Rh–Te": 2.65, "Mn–Te": 2.7}, "neighbours": {"Mn": "6 Te (4 at 2.70 and 2 at 2.72 Å) [MnTe₆ octahedron, angles 84 to 96°]", "Rh": "6 Te (2 at 2.65 and 4 at 2.66 Å) [RhTe₆ octahedron, angles 84 to 96°]", "Te1": "2 Rh at 2.66 Å and 1 Mn at 2.72 Å", "Te2": "1 Rh at 2.65 Å and 2 Mn at 2.70 Å"}, "shortest_distances_of_other_pairs_Å": {"Mn–Mn": 3.95, "Rh–Rh": 3.95, "Mn–Rh": 3.96}, "lowest_mixture_of_other_formulas": [{"formula": "Rh3Te8", "space_group": "R-3", "share_of_atoms": 0.611, "formation_energy_eV_per_atom": -0.411, "structure_is_from": "the Materials Project"}, {"formula": "MnTe", "space_group": "P4/nmm", "share_of_atoms": 0.222, "formation_energy_eV_per_atom": -0.568, "structure_is_from": "our own calculations"}, {"formula": "MnTe2", "space_group": "P-3m1", "share_of_atoms": 0.167, "formation_energy_eV_per_atom": -0.41, "structure_is_by_analogy": true}], "energy_above_that_mixture_meV_per_atom": 32}, "notes_on_the_results": {"notes": ["Through its 6 Te, Mn shares edges with 2 Mn and 4 Rh. Through its 6 Te, Rh shares edges with 4 Mn and 2 Rh.", "The strongest bonds, judged by their lengths, form layers, and the shortest contact between those is Te–Te at 3.54 Å.", "The MnTe in the mixture lies 12 meV per atom below its usual form, which is in space group P6_3/mmc (COD 1537607).", "The MnTe₂ in the mixture lies 5 meV per atom below a measured form, which is in space group Pa-3 (COD 1011352)."]}, "run_times": {"relaxation_and_ground_state": ["The learned potential PET-OMat, first guess at the structure, which DFT may not use (6 atoms): 11 s on 4 vCPUs (AMD EPYC).", "r²SCAN+rVV10 single point (6 atoms, 60 k-points, spin-polarised): 13 s on 4 vCPUs (AMD EPYC).", "r²SCAN+rVV10 single point, 12 runs (spin-polarised, light settings): from 7 s (6 atoms, 294 k-points) to 15 s (12 atoms, 160 k-points) on 16 vCPUs (AMD EPYC), summing to 2.2 min.", "r²SCAN+rVV10 relaxation, 5 runs (spin-polarised): from 19 s (6 atoms, 640 k-points, 5 steps) to 38 s (12 atoms, 320 k-points, 5 steps) on 16 vCPUs (AMD EPYC), summing to 2.1 min.", "r²SCAN+rVV10 single point with band energies (12 atoms, 320 k-points, bands at 212 k-points, spin-polarised): 42 s on 16 vCPUs (AMD EPYC).", "r²SCAN+rVV10 single point with density of states (12 atoms, 72 k-points, 576-point k-mesh for the density of states, spin-polarised): 32 s on 16 vCPUs (AMD EPYC).", "r²SCAN+rVV10+SOC single point with density of states (12 atoms, 72 k-points, 576-point k-mesh for the density of states): 1.8 min on 16 vCPUs (AMD EPYC).", "Together these used 2.0 vCPU-hours."]}}